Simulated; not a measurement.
{"formula": "PbGa2UI8", "space_group": "P2/m", "property": "magnetic ground state among collinear orders", "method": {"name": "r²SCAN+U (U = 1 eV on uranium)", "program": "dft", "known_error": "On oxides and halides of Ce and uranium we have tested it on only two measured magnets, which are too few to give its error."}, "notes": ["The moments are spins alone, and a site's is that within a sphere whose radius is about 0.4 of its atom's shortest bond.", "A label such as I2 counts that element's sites, in the structure's order.", "The values with spin–orbit coupling rest on a further run, with no atom moved and the spins started along c. All the others leave it out. A small change in an actinide's spin doesn't show that the coupling matters little.", "The moments on uranium are the spins alone, without the orbital moment, which opposes the spin and is usually as large or larger. The real moments on uranium, and their order, may be quite different, or they may vanish.", "In our tests on UO₂, CeO₂ and CeF₃, the gap in r²SCAN+U was about 1 to 3 eV too narrow (against the measured gaps in Chen and Kaltsoyannis, J. Phys. Chem. C 126, 11426, 2022; Lukens et al., Chemical Science, 2023; and Itoh et al., Journal of Luminescence, 2009)."], "caution": "Some of these results are doubtful; see the notes after them.", "structure": {"cell": {"a": 7.315, "b": 9.292, "c": 7.812, "beta": 91.46}, "sites": [["Pb", "1a", 0, 0, 0], ["Ga", "2l", 0.5, 0.2349, 0.5], ["U", "1b", 0, 0.5, 0], ["I", "2m", 0.2591, 0, 0.3409], ["I", "2n", 0.23, 0.5, 0.3181], ["I", "4o", 0.241, 0.2626, 0.8495]], "relaxed_in": "r²SCAN+U (U = 1 eV on uranium)", "starting_structure": "a calculated one from the Alexandria database"}, "values": {"magnetic_order": "antiferromagnetic", "kind_of_order_is_decided_in_this_method": false, "net_moment_μB_per_formula_unit": 0.0, "site_moments_μB": {"U": [2.14, -2.14], "I2": [0.06, -0.06]}, "with_spin_orbit": {"sizes_of_spin_moments_μB": {"U": 2.01}}, "without_it_on_the_same_k_points": {"sizes_of_spin_moments_μB": {"U": 2.14}}, "list_of_orders": [{"order": "the ground state's order (spins opposed in all of the U–U pairs at 7.31 Å, all at 7.81 Å and all at 9.29 Å)", "energy_meV_per_magnetic_atom": -1.3}, {"order": "spins opposed in all of the U–U pairs at 7.31 Å, all at 7.81 Å and none at 9.29 Å", "energy_meV_per_magnetic_atom": -1.2}, {"order": "spins opposed in all of the U–U pairs at 7.31 Å, none at 7.81 Å and none at 9.29 Å", "energy_meV_per_magnetic_atom": -1.1}, {"order": "spins opposed in none of the U–U pairs at 7.31 Å, all at 7.81 Å and all at 9.29 Å", "energy_meV_per_magnetic_atom": -1.0}, {"order": "parallel spins", "energy_meV_per_magnetic_atom": 0}]}, "ground_state": {"method": "r²SCAN+U", "program": "dft", "energy_above_hull_meV_per_atom": 120}, "notes_on_the_results": {"notes": ["By their coarse meshes of k-points, the list's energies can be several meV off.", "The magnetic order is undecided, since the lowest states are too close to rank with confidence. One of them has a net moment of 2.0 μB per formula unit, and the values are for another. Spins are opposed in all of the U–U pairs at 7.31 Å and in all at 7.81 Å. The spins form alternating (1 1 −1) layers, 4.7 Å apart. With its spins parallel, the net moment is 2.00 μB per formula unit, which counts the spin outside the spheres too. The spins lie 7.3 Å or more apart and hardly couple, so they would be paramagnetic at all but the lowest temperatures.", "This is the lowest state found from nine collinear starts. The list's distances and energies, per U, are from rougher runs with fewer k-points, on the structure relaxed from parallel spins. With the full k-points, and relaxed only where that promised a gain, this state lies 0.9 meV per U below parallel spins. Relaxing this order promised next to no gain, so its structure is the one to which the parallel start relaxed. The gap depends on the order: in r²SCAN+U and on the same k-points, another state, with a net moment of 2.0 μB per formula unit, has a gap that is 0.06 eV narrower. The list leaves out further states, from −0.9 up.", "An order of the f orbitals shifts atoms by up to 0.02 Å, which is averaged out in the structure that is given.", "The electrons with a U may settle in several states, and this is the lowest that a search found in this cell. The orbitals with a U have less symmetry than the starting structure, and the atoms were free to follow. A run that starts from free atoms' orbitals, with high parallel spins, ends instead in another insulating state. That lies 9 meV per atom above the lowest state that a search of the orbitals finds, with both on a starting guess that a learned potential had relaxed and DFT hadn't.", "The ground state's band edges weren't searched for again with spin–orbit coupling, so its gap with that may be too wide."]}}